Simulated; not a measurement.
{"formula": "Zr8O3N", "space_group": "C2/m", "property": "plasma frequency and Fermi velocity", "method": {"name": "r²SCAN", "program": "The DFT code and BoltzTraP2 26.3.1", "known_error": "In our tests on 28 metals, its plasma frequencies missed the measured ones by 13% in the median and were mostly too high, most of all in the magnets Fe and FeSn, at 1.7 and 2.6 times the measured."}, "notes": ["BoltzTraP2 interpolated the bands from 779 irreducible k-points. The sums over the Fermi surface are at 300 K, without spin–orbit coupling. The plasma frequency is Drude's, unscreened. All electrons are taken to have one mean free path λ, which isn't calculated. Correlations that make electrons heavier are left out."], "structure": {"cell": {"a": 10.375, "b": 6.577, "c": 7.695, "beta": 132.32}, "sites": [["Zr", "4i", 0.2101, 0, 0.672], ["Zr", "4i", 0.2961, 0, 0.3331], ["Zr", "8j", 0.043, 0.2539, 0.8349], ["O", "2a", 0, 0, 0], ["O", "4f", 0.25, 0.25, 0.5], ["N", "2b", 0, 0.5, 0]], "relaxed_in": "r²SCAN", "starting_structure": "a calculated one from the Alexandria database"}, "values": {"plasma_frequency_eV": 2.87, "rms_fermi_velocity_1e5_m_per_s": 4.29, "resistivity_times_mean_free_path_1e-16_ohm_m2": 26.8, "lowest_plasma_frequency_eV": 2.49, "highest_plasma_frequency_eV": 3.48, "resistivity_times_mean_free_path_along_best_axis_1e-16_ohm_m2": 19.7, "resistivity_times_mean_free_path_along_worst_axis_1e-16_ohm_m2": 33.3}, "ground_state": {"method": "r²SCAN", "program": "dft", "energy_above_hull_meV_per_atom": 56, "magnetic_order": "none"}, "notes_on_the_results": {"notes": ["The plasma frequency is 3.48 eV at 2° from a, 2.53 at 2° from the normal to the ab plane and 2.49 along b, with a root mean square of 2.87.", "The resistivity times λ is 19.7 × 10⁻¹⁶ Ω m² along a, 32.1 normal to the ab plane and 33.3 along b, with a harmonic mean of 26.8."]}, "run_times": {"this_property": ["r²SCAN single point with band energies, 5 runs (12 atoms, 245 k-points): from 11 s (bands at 106 k-points) to 24 s (bands at 779 k-points) on 16 vCPUs (AMD EPYC), summing to 86 s.", "BoltzTraP2, band interpolation and Boltzmann transport, 3 runs (12 atoms, 6 bands): from 3 s (106 irreducible k-points) to 5 s (779 irreducible k-points) on 4 vCPUs (AMD EPYC), summing to 12 s.", "Together these used 24 vCPU-minutes."]}}